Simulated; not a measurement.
{"formula": "VMoO5", "space_group": "P4/n", "property": "core-level shift in X-ray photoemission", "of": {"line": "O 1s", "reference": "IrO₂, in space group 136"}, "method": {"name": "r²SCAN without a U or spin–orbit coupling, with a core electron taken out of one atom in a supercell of 56 atoms, and the valence electrons relaxed (ΔSCF). Our own script subtracts the reference crystal's result", "program": "VASP 6.6.1, with our DFT code and pydefect 0.10.1 for a charged supercell's images", "known_error": "Our only tests on magnets were ten lines of Fe, Co, Ni, NiO, Co₃Sn₂S₂, CuBi₂O₄ and VN (to which r²SCAN gives moments), of which divalent Cu's lay 1.5 eV below the measured one, and the others from 0.7 below to 0.4 above, while in ionic oxides without moments most lines were about 1 eV too high."}, "notes": ["The spins were started in the crystal's antiferromagnetic order, but without its U. The reference, IrO₂, is calculated with no moments allowed, so any shift includes what the moments themselves do.", "The hole leaves the supercell charged. The screening part includes a correction of +0.45 eV for its periodic images, with the electrons' permittivity of 4.4 to 5.5 that our DFT code gives in PBEsol+U.", "Counted from the valence band's top, as the known error's measurements of such crystals are too, a shift tells as much of that top as of the atom's charge. Counted from the Fermi level, as most spectra are, the line would lie higher by up to that top's real distance from the conduction band. The top is r²SCAN's, whose error differs between kinds of state, so a small shift between two crystals with unlike tops may be the functional's.", "The sites of O are numbered as the structure lists them, and a value without a site is the mean over its atoms.", "A positive shift is a higher binding energy than the reference's. The initial-state part is from the level's depth in the ground state, and the screening part is positive where the hole is screened less well than in the reference. Satellites, vibrations and surfaces are left out.", "The level's depth is from the crystal's own cell, and the screening part from two runs of the supercell with the same settings, with the hole and without. There the hole's atom is a species of its own, and the others may have softer PAW files.", "The reference was calculated at its measured structure.", "The remaining notes are on the crystal's structure and ground state.", "A real form can lie above another if it is made at high pressure or temperature. DFT can also misrank two forms, as r²SCAN puts rutile above anatase, and hcp Co above bcc.", "r²SCAN+U+rVV10 can choose the wrong magnetic order, or give one to a crystal that really has none.", "A U can give moments to a compound with one d electron that really has none, as it does the metal SrVO₃, and VO₂, whose ions really pair."], "structure": {"origin_choice": 2, "cell": {"a": 6.552, "c": 4.127}, "sites": [["V", "2c", 0.25, 0.25, 0.3434], ["Mo", "2a", 0.25, 0.75, 0], ["O", "2c", 0.25, 0.25, 0.7325], ["O", "8g", 0.0367, 0.6911, 0.7563]], "relaxed_in": "r²SCAN+U+rVV10 (U = 1 eV on V and 2.7 eV on Mo)", "starting_structure": "a measured one from the Crystallography Open Database"}, "values": {"binding_energy_from_the_valence_band_top_eV": 529.93, "binding_energy_shift_eV": -0.07, "initial_state_part_eV": -1.14, "screening_part_eV": 1.07, "binding_energy_from_the_valence_band_top_by_site_eV": {"O1": 529.72, "O2": 529.99}, "binding_energy_shift_by_site_eV": {"O1": -0.28, "O2": -0.01}, "initial_state_part_by_site_eV": {"O1": -1.23, "O2": -1.11}, "screening_part_by_site_eV": {"O1": 0.94, "O2": 1.1}, "counted_from": "the valence band's top", "reference_counted_from": "the Fermi level"}, "ground_state": {"method": "r²SCAN+U+rVV10", "program": "our DFT code", "energy_above_hull_meV_per_atom": 21, "magnetic_order": "antiferromagnetic"}, "notes_on_the_results": {"notes": ["In r²SCAN, whose gaps are usually too narrow, the hole at O1 pulls an empty level down to the valence band, and 0.1 electrons fall into it. That makes the energy less sure than usual. If a real hole does so too, its line has satellites, and this is the energy of its best screened part.", "The remaining notes are on the crystal's structure and ground state.", "The crystal lies 21 meV per atom above another structure of this formula, one from our own calculations in space group P4/n too but with its atoms arranged differently."]}, "run_times": {"this_property": ["Our DFT code, PBEsol+U DFPT permittivity and Born charges with their ground state (14 atoms, 128 k-points, 128-point k-mesh for the field's response in a reduced basis, spin-polarised): 2.8 min on 16 vCPUs (AMD EPYC).", "pydefect, image-charge correction: 2 s on 4 vCPUs (AMD EPYC).", "Its runs, timed or not, include those on its reference."]}}